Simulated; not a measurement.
{"property": "XPS core-level shifts at a defect", "host": "zinc-blende InP", "formula": "InP", "space_group": "F-43m", "defect": "a vacancy of P", "symbol": "v_P(+1)", "charge": 1, "series": ["Core-level shifts of the host's atoms around native defects in zinc-blende InP"], "method": "Every value is calculated by DFT, and not measured, in the plane-wave PAW program VASP 6.6.1. The cell has 216 sites, on a lattice from r²SCAN in our DFT code, with one mean-value k-point, a cutoff of 320 eV and the PAW files In and P_GW. The In that gets a hole has In_d instead, whose d shell is in the valence, both with the hole and without, but not in the relaxation or the table of atoms. The start is the lowest state of this charge in an earlier search of many sites, shapes and spins, in r²SCAN and HSE06. Its relaxation is in the meta-GGA r²SCAN, as a closed shell. That state's bonds, charges and core levels are used to choose at most three atoms, within 5.5 Å of the defect. On that structure, r²SCAN, the screened hybrid HSE06 and the GGA PBEsol give each one's binding energy as the difference of two total energies (ΔSCF), without and with a whole core hole. Its electron leaves the cell, the valence electrons relax, and the atoms and the other core electrons are held. The hole has no spin, and there is no spin–orbit coupling. Such an energy holds a constant of the PAW file, so only its shift is given, from a reference in the same supercell. Our own code aligns each cell with the perfect one by its far atoms' core levels, and takes out the potential of a charged defect's images, as Kumagai and Oba's point charges (Phys. Rev. B 89, 195205) in the crystal's calculated static permittivity. Bader charges are from critic2, with the smooth valence density summed in the whole density's basins, so they can differ from all-electron ones. The warm-ups start from neutral atoms' density, which in a charged cell draws a harmless warning from VASP's mixer (BRMIX).", "definitions": "A positive shift is to a higher binding energy. It's that between two peaks of one sample, with one Fermi level, in the limit of few defects. A defect that moves the Fermi level also moves all the peaks together, which isn't counted. A charged defect's own potential is counted, with no screening by free carriers or by a nearby defect of the other sign. The initial-state part is from the Kohn–Sham core level in the ground state, and the screening part is the rest, which is negative where the electrons screen the hole better than at the reference. The final state is the one that an SCF with a closed shell reached, and there are no satellites, widths or intensities. Few atoms lie beside a dilute defect, so a shift doesn't show that its peak could be seen. A small v is a vacancy.", "lab_check": "This method missed its lab check, whose mark was a mean miss of 25%. On 36 shifts of a host's atom with one or two known bonds changed, r²SCAN's mean miss was 0.63 eV, or 56% of the measured shifts' mean size (59% in HSE06 and 52% in PBEsol). Of the 34 that were measured at 0.3 eV or more, it gave 33 the right sign and 1 almost no shift, but it gave the smaller shift of Si–H in silicon the wrong sign. All are lines of O, C, Si, Ge or As, so no metal's line was checked, and none was measured at a lone defect in a bulk crystal. They are of the same bond at a surface, at an interface or in a film, where its strain, screening and charge differ. Our shift was too large in 13 of the 14 where our defect was charged (mostly O–H), and too small in 15 of the 22 where it was neutral. On 6 shifts between two forms of a guest, mostly in heavily doped or implanted samples, r²SCAN's mean miss was 2.55 eV (89%), with every sign right. Most of that miss is from two shifts in SiO₂ between forms of opposite charge, which it made about 2.5 times too large.", "known_error": "In our tests in r²SCAN, a cell about twice as large moved 35 shifts at 16 charged defects by a mean 0.02 eV (1.5% of their mean size) and at most 0.08, and 12 shifts at 6 neutral ones by a mean 0.04 eV (6%) and at most 0.15, at a deep defect in silicon. A cutoff of 600 eV with harder PAW files for the light elements moved 20 shifts by a mean 0.01 eV (0.7%). Like atoms' core levels in the perfect cells differ by up to 0.04 eV, and mostly by under 0.01, so a shift of under 0.1 eV means little. Searching 61 defects again, with three times the random moves, found a lower state at 7 of their 183 stable charges (4%).", "notes": ["Any electrons in the empty site are counted in its neighbours' Bader charges, and can be shared out unevenly among like atoms, so only their sum is reliable.", "With one k-point, atoms that should be alike beside a deep defect in silicon can differ in their places and shifts, and the most shifted of them is the one given. This host's narrow gap probably gives it the same error.", "In our tests on a few gas molecules, the frozen core of this PAW file for P made P 2p shifts about 8% larger than all-electron ΔSCF's in PySCF."], "lines": [{"line": "In 3d", "atom": "In2", "which": "the In whose bonds the defect changes most, or one of several such, which is on or near a site of its own, 2.1 Å from the nearest part of the defect", "neighbours_in_r²SCAN": "3 P at 2.60 to 2.65 Å and 1 In at 3.27 Å", "Bader_charge_in_r²SCAN_e": 0.55, "against": "the line of In in the perfect crystal", "shift_eV": {"r²SCAN": 0.16, "HSE06": 0.21, "PBEsol": 0.13}, "agreement_between_methods": "The three methods agree on the sign. They span 0.08 eV, or 48% of their mean size.", "parts_in_r²SCAN_eV": {"initial_state": 0.36, "screening": -0.2}, "alignment_and_images_included_in_r²SCAN_eV": 0.13, "reference_sites_in_r²SCAN": [{"neighbours": "4 P at 2.56 Å", "Bader_charge_e": 0.82}]}, {"line": "P 2p", "atom": "P11", "which": "of the P at and around the defect, the one with the largest initial-state shift, which is on or near a site of its own, 4.2 Å from the nearest part of the defect", "neighbours_in_r²SCAN": "4 In at 2.52 to 2.59 Å", "Bader_charge_in_r²SCAN_e": -0.81, "against": "the line of P in the perfect crystal", "shift_eV": {"r²SCAN": 0.36, "HSE06": 0.38, "PBEsol": 0.33}, "agreement_between_methods": "The three methods agree on the sign. They span 0.05 eV, or 14% of their mean size.", "parts_in_r²SCAN_eV": {"initial_state": 0.41, "screening": -0.05}, "alignment_and_images_included_in_r²SCAN_eV": 0.12, "reference_sites_in_r²SCAN": [{"neighbours": "4 In at 2.56 Å", "Bader_charge_e": -0.82}]}, {"line": "In 3d", "atom": "In4", "which": "of the In at and around the defect, the one with the largest initial-state shift, which is on or near a site of its own, 2.9 Å from the nearest part of the defect", "neighbours_in_r²SCAN": "3 P at 2.51 Å", "Bader_charge_in_r²SCAN_e": 0.74, "against": "the line of In in the perfect crystal", "shift_eV": {"r²SCAN": 0.7, "HSE06": 0.78, "PBEsol": 0.62}, "agreement_between_methods": "The three methods agree on the sign. They span 0.16 eV, or 23% of their mean size.", "parts_in_r²SCAN_eV": {"initial_state": 0.81, "screening": -0.11}, "alignment_and_images_included_in_r²SCAN_eV": 0.13, "reference_sites_in_r²SCAN": [{"neighbours": "4 P at 2.56 Å", "Bader_charge_e": 0.82}]}], "structure_in_r²SCAN": {"shape": "A 4-fold site of P is empty. Of the host's other atoms, these have drawn together: In–In from 4.18 to 3.27 Å.", "largest_force_eV_per_Å": 0.03, "triplet_above_the_closed_shell_at_this_structure_and_k_point_eV": 1.44, "primitive_cell_Å": ["2.9534 -2.9534 0.0000", "-2.9534 0.0000 -2.9533", "2.9534 2.9534 0.0000"], "supercell_matrix": [[-3, -6, -3], [-3, 0, 3], [-3, 0, -3]], "nearest_image_Å": 17.7}, "run_times": ["r²SCAN relaxation in VASP, with core levels and a triplet's single point (215 atoms): 1,518 s on 16 vCPUs (Intel Xeon).", "r²SCAN relaxation of the perfect cell in VASP, with core levels (216 atoms): 286 s on 16 vCPUs (Intel Xeon).", "r²SCAN single point in VASP, and its Bader charges in critic2, 2 runs (215 to 216 atoms): 339 to 446 s each on 16 vCPUs (AMD EPYC).", "r²SCAN single points without a core hole and with each, in VASP, from a semilocal warm-up, 5 runs (215 to 216 atoms): 538 to 1,642 s each on 16 vCPUs (AMD EPYC, Intel Xeon).", "HSE06 single point without a core hole, in VASP, from a semilocal warm-up, 5 runs (215 to 216 atoms): 1,517 to 2,700 s each on 16 vCPUs (AMD EPYC, Intel Xeon).", "HSE06 single point with a core hole, in VASP, from a semilocal warm-up, 5 runs (215 to 216 atoms): 1,337 to 2,738 s each on 16 vCPUs (AMD EPYC, Intel Xeon).", "PBEsol single points without a core hole and with each, in VASP, from a semilocal warm-up, 5 runs (215 to 216 atoms): 291 to 674 s each on 16 vCPUs (AMD EPYC).", "PBEsol single point without a core hole, in VASP, from a semilocal warm-up (216 atoms): 126 s on 16 vCPUs (Intel Xeon)."]}